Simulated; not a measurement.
{"formula": "NiPd5Au2", "space_group": "Pbam", "property": "Bader charges", "method": {"name": "r²SCAN, with Bader's analysis of the density", "program": "our DFT code", "known_error": "In our tests on over 100 crystals, our DFT code's and VASP's mean charges of an element differed by 0.01 e in the median, and by about 0.3 e at most, in perchlorates, where our DFT code's match a calculation with all the electrons."}, "notes": ["A Bader charge is not an oxidation state: in a salt it's usually smaller, and in an alloy it also counts how the atoms share the space.", "Our own script averages the atoms' charges, and gives any maximum of the density on a bond between two like atoms of a non-metal or metalloid to those atoms.", "Electrons between the atoms, as in an electride, count as an atom's unless the density has a maximum there.", "The values leave out spin–orbit coupling.", "The remaining notes are on the crystal's structure and ground state.", "r²SCAN can give a metal moments that are too large, or that the real one lacks, and can choose the wrong order."], "structure": {"cell": {"a": 5.579, "b": 11.082, "c": 3.928}, "sites": [["Ni", "2a", 0, 0, 0], ["Pd", "2c", 0, 0.5, 0], ["Pd", "4g", -0.0006, 0.2449, 0], ["Pd", "4h", 0.2557, 0.6215, 0.5], ["Au", "4h", 0.2506, 0.8756, 0.5]], "relaxed_in": "r²SCAN", "starting_structure": "a calculated one from the Alexandria database"}, "values": {"mean_charges_e": {"Ni": 0.51, "Pd": -0.01, "Au": -0.22}, "mean_basin_volumes_Å3": {"Ni": 11.2, "Pd": 15.1, "Au": 17.3}}, "ground_state": {"method": "r²SCAN", "program": "our DFT code", "energy_above_hull_meV_per_atom": 24, "magnetic_order": "ferromagnetic"}, "run_times": {"this_property": ["Our DFT code, r²SCAN single point with Bader charges (16 atoms, 672 k-points, spin-polarised): 4.0 min on 16 vCPUs (Intel Xeon)."]}}